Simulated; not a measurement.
{"formula": "BaCu2V2O8", "space_group": "I-42d", "property": "dielectric response", "method": {"name": "r²SCAN finite displacements for the vibrations and the Born charges, by forces and Berry phases, and HSE06 perturbation theory for the electronic permittivity, at 0 K, in its magnetic order and averaged over that order's domains", "program": "dft", "known_error": "In our tests of this method on magnetic insulators in which HSE06 gave a value, most of them with a U, the electronic permittivity was typically 5% from the measured one (12 crystals, whose mean errors reached 10%), and the static one typically 7% (15, many measured at room temperature, whose mean errors reached 21%)."}, "notes": ["Perturbation theory here doesn't take r²SCAN with spin, so the electronic permittivity is HSE06's, on the same structure.", "The indices and the reflectance, at normal incidence, hold well below the gap and above the vibrations, and the polarisability is by Clausius and Mossotti's relation. A single permittivity is a mean over directions, and the single index and the reflectance follow from the mean electronic permittivity. The principal indices are listed lowest first, and the birefringence is their spread.", "Tensors have x along a and y in the plane of a and b, and a Born tensor is that of the atom at its site's listed position, with a row for each direction of the field. An element's sites are numbered in the structure's order.", "The listed frequencies are harmonic, at Γ and transverse, with each degenerate set given once. Stability away from Γ wasn't calculated.", "The static permittivity is for a cell that keeps its shape, so it leaves out any part from a piezoelectric strain.", "The remaining notes are on the crystal's structure and ground state.", "r²SCAN can choose the wrong magnetic order, or give one to a crystal that really has none."], "caution": "Some of these results are doubtful; see the notes after them.", "values": {"static_permittivity": 12.1, "electronic_permittivity": 4.17, "ionic_permittivity": 7.98, "refractive_index": 2.04, "principal_refractive_indices": [2.038, 2.038, 2.049], "birefringence": 0.012, "reflectance_below_the_gap": 0.117, "electronic_polarisability_Å3_per_formula_unit": 20.4, "static_permittivity_tensor": [[11.9, 0, 0], [0, 11.9, 0], [0, 0, 12.6]], "electronic_permittivity_tensor": [[4.15, 0, 0], [0, 4.15, 0], [0, 0, 4.2]], "born_charges_e": [{"site": "Ba1", "mean": 3.04, "tensor": [[3.22, -0.14, 0], [0.14, 3.22, 0], [0, 0, 2.67]]}, {"site": "Ba2", "mean": 2.93, "tensor": [[3.17, -0.29, 0], [0.29, 3.17, 0], [0, 0, 2.45]]}, {"site": "Cu", "mean": 2.22, "tensor": [[1.98, -0.03, -0.57], [-0.12, 2.21, 0.16], [-0.18, -0.09, 2.45]]}, {"site": "V1", "mean": 4.09, "tensor": [[4.52, 0, 0], [0, 3.86, 0.06], [0, -0.73, 3.9]]}, {"site": "V2", "mean": 3.88, "tensor": [[3.74, 0, 0], [0, 3.91, -0.22], [0, 0.63, 3.98]]}, {"site": "O1", "mean": -1.86, "tensor": [[-2.02, -1.18, -0.64], [-0.96, -2.16, -0.52], [-0.71, -0.6, -1.39]]}, {"site": "O2", "mean": -1.92, "tensor": [[-2.35, 1.19, 0.89], [0.94, -2.09, -0.58], [0.56, -0.59, -1.33]]}, {"site": "O3", "mean": -1.94, "tensor": [[-2.01, 0.83, 1.54], [0.53, -1.46, -0.81], [1.22, -0.99, -2.36]]}, {"site": "O4", "mean": -1.97, "tensor": [[-1.91, 0.75, -1.04], [0.55, -1.41, 0.56], [-0.95, 1.11, -2.6]]}], "infrared_active_frequencies_cm-1": [47, 65, 75, 89, 92, 98, 104, 105, 123, 124, 127, 131, 138, 147, 148, 164, 169, 181, 185, 186, 196, 205, 207, 220, 221, 247, 267, 269, 277, 292, 294, 316, 325, 353, 357, 368, 377, 382, 390, 407, 409, 431, 439, 439, 451, 461, 482, 671, 723, 743, 753, 767, 806, 810, 826, 857, 875, 878, 880], "permittivity_that_each_adds": [1.6, 0.51, 0.03, 0.02, 0.28, 1.15, 0.23, 0.01, 0.31, 0.02, 0.05, 0.02, 0.02, 0.0, 0.04, 0.01, 0.23, 0.14, 0.54, 0.01, 0.14, 0.23, 0.0, 0.0, 0.03, 0.02, 0.08, 0.14, 0.25, 0.0, 0.03, 0.02, 0.01, 0.02, 0.04, 0.0, 0.01, 0.03, 0.0, 0.07, 0.01, 0.01, 0.01, 0.04, 0.0, 0.01, 0.02, 0.29, 0.12, 0.17, 0.0, 0.55, 0.0, 0.29, 0.01, 0.01, 0.0, 0.0, 0.09], "other_optical_frequencies_cm-1": [67, 74, 99, 102, 106, 131, 133, 133, 142, 156, 157, 180, 193, 193, 194, 201, 203, 219, 219, 227, 239, 245, 252, 279, 279, 300, 314, 331, 337, 343, 346, 371, 373, 379, 392, 403, 426, 429, 431, 450, 453, 454, 469, 677, 757, 765, 779, 783, 818, 824, 855, 859, 881, 904, 921], "highest_polar_longitudinal_frequency_cm-1": 929}, "structure": {"cell": {"a": 12.83, "c": 8.095}, "sites": [["Ba", "4a", 0, 0, 0], ["Ba", "4b", 0, 0, 0.5], ["Cu", "16e", 0.1575, 0.176, 0.2568], ["V", "8d", 0.4481, 0.25, 0.125], ["V", "8d", 0.9016, 0.25, 0.125], ["O", "16e", 0.021, 0.663, 0.0321], ["O", "16e", 0.0244, 0.6594, 0.5245], ["O", "16e", 0.1285, 0.1832, 0.4887], ["O", "16e", 0.1728, 0.6768, 0.269]], "relaxed_in": "r²SCAN", "starting_structure": "a measured one from the Crystallography Open Database"}, "ground_state": {"method": "r²SCAN", "program": "dft", "energy_above_hull_meV_per_atom": 1, "magnetic_order": "antiferromagnetic"}, "notes_on_the_results": {"notes": ["Of the 7.98 that the ions add to the mean permittivity, 1.60 comes from the vibration at 47 cm⁻¹ (kinetic energy 48% Ba, 21% O, 20% V and 11% Cu) and 1.15 from that at 98 cm⁻¹ (47% Ba, 23% Cu and 21% O). The polar vibrations' mean frequency, weighted by what each adds and taken over inverse squares, is 85 cm⁻¹.", "The lowest optical vibration's kinetic energy is 48% Ba, 21% O, 20% V and 11% Cu, and the highest one's 76% O and 23% V.", "Where the gap without exact exchange is narrow or closed, as it is here, HSE06's electronic permittivity can be far off.", "For comparison, the crystal was relaxed again and calculated wholly in PBEsol, with a U of 7 eV on Cu and 2.4 eV on V. Its volume there is 0.9% smaller. Its gap on the k-mesh is then 1.91 eV. That gives a mean electronic permittivity of 4.93 and a static one of 14.7, with the lowest vibration at 39 cm⁻¹. That relaxation, and any run in PBEsol with phonons or Berry phases, count in this record's times, but not in its values.", "The remaining notes are on the crystal's structure and ground state.", "Without a U, the gap in r²SCAN of a compound with moments on an open d shell can be several times too narrow."]}, "run_times": {"this_property": ["r²SCAN finite-difference Γ-point phonons with their ground state (52 atoms, 32 k-points, spin-polarised): 2.6 h on 16 vCPUs (Intel Xeon).", "r²SCAN single point with Berry-phase polarisation, 79 runs (52 atoms, 5×5×5 k-mesh, spin-polarised): 2.4 to 11 min each on 16 vCPUs, summing to 7.9 h.", "HSE06 single point (52 atoms, 3×3×3 k-mesh, spin-polarised): 12 min on 16 vCPUs (Intel Xeon).", "HSE06 DFPT permittivity and Born charges with their ground state (52 atoms, 3×3×3 k-mesh, further k-points of its own for the field's response, spin-polarised): 1.9 h on 32 vCPUs (Intel Xeon).", "PBEsol+U single point, 3 runs (52 atoms, spin-polarised): from 31 s (3×3×3 k-mesh) to 72 s (60 k-points) on 16 vCPUs (AMD EPYC), summing to 2.3 min.", "PBEsol+U search for the lowest filling of the orbitals (52 atoms, 2×2×2 k-mesh, spin-polarised, light settings): 2.5 min on 4 vCPUs (AMD EPYC).", "PBEsol+U relaxation (52 atoms, 3×3×3 k-mesh, spin-polarised, 6 steps): 78 s on 16 vCPUs (AMD EPYC).", "PBEsol+U single point with band energies, 2 runs (52 atoms, 60 k-points, spin-polarised): 2.0 min (bands at 50 k-points) and 3.0 min (bands at 76 k-points) on 16 vCPUs (AMD EPYC).", "PBEsol+U DFPT Γ-point phonons, permittivity and Born charges with their ground state (52 atoms, 32 k-points, further k-points of its own for the field's response, spin-polarised): 31 min on 16 vCPUs (AMD EPYC).", "Together these used 242 vCPU-hours."]}}